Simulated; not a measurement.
{"material": "amorphous SiO₂/largely crystalline HfO₂ with an oxide layer of 75% W and 25% Y", "family": "dipole layers between amorphous silica and largely crystalline hafnia", "design": {"dopant": "Y", "codopant": "W", "share": 75}, "added_cations_1e14_per_cm2": {"W": 5.44, "Y": 1.81}, "method": "Learned potentials made this structure. NEP89 quenched the two films, and PET-MAD relaxed them, and then, with every mass set to 25 u, melted the middle of the stack at 5000 K, held it at 3200 K for 4.5 ps, cooled it to 1400 K in 9 ps and then to 100 K, and relaxed it. r²SCAN at 500 eV (PAW, Γ point, dipole correction) then relaxed it for up to 12 steps, towards 0.12 eV/Å. Atoms tagged 0 stayed where the potentials put them, and those tagged 2 moved as one body. The undoped stacks' and crystalline oxides' values were calculated beforehand in the DFT code, with the same PAW files. A threshold shift is the vacuum step of a blank, which is the same stack with a layer of HfO₂, less this stack's.", "check_against_measurements": "This method missed its check: for six elements, differences between mean shifts were 0.32 V off, where 0.25 was allowed and predicting no change gives 0.44. That supports a large change's direction, and not its size. The other quantities are unchecked. No measured shift was compared for W. Measured with Y alone, in other stacks: −0.14 V for 0.1 nm of its oxide, and −0.22 V for 0.7 nm (Zheng et al., IEEE Transactions on Electron Devices, 2022).", "limits": "There is no silicon channel, gate metal or fixed charge, and the layer was put at the interface by hand. The potentials have no explicit long-range electrostatics. PET-MAD's energies favour large dipoles more than r²SCAN's do, so it probably exaggerates differences between layers. The slab's free faces can set its gap. The melt's height is fixed by an assumed volume for each oxide, which the added thickness mostly repeats.", "note": "This is one small glass. Its step scatters from glass to glass by 0.6 to 1.2 V, depending on the layer, so only the mean of many is a prediction. A state's shares are as the DFT code divides it among the atoms, and another division would give other shares.", "zero_of_the_shifts": "The blank only adds HfO₂ to HfO₂, which should shift nothing, yet its vacuum step lies 0.26 ± 0.05 V from that of the stack with no layer, for an unknown cause. So the zero of these shifts is unsure by about that much, and those from the blank were mostly more negative than the measured ones. This layer's mean shift is negative from the blank and positive from the stack with no layer, so the calculation doesn't show which way it moves a threshold.", "threshold_shift_of_all_cells_V": {"mean": -0.235, "standard_error": 0.076, "cells": 127, "mean_from_the_stack_with_no_layer": 0.027}, "r2SCAN": {"vacuum_step_hafnia_less_silica_eV": -0.662, "slab_gap_eV": 2.986, "highest_filled_state_shares": {"Si": 0.0, "O": 0.96, "Hf": 0.04, "W": 0.0, "Y": 0.0}, "lowest_empty_state_shares": {"Si": 0.02, "O": 0.4, "Hf": 0.01, "W": 0.57, "Y": 0.0}, "threshold_shift_V": -0.579, "largest_force_left_eV_per_angstrom": 0.372, "dopants": {"W": {"effective_coordination_number": 4.53, "oxygen_bond_angstrom": 1.827, "share_of_its_oxygens_on_Si": 0.14, "share_of_its_oxygens_on_Hf": 0.68}, "Y": {"effective_coordination_number": 5.37, "oxygen_bond_angstrom": 2.239, "share_of_its_oxygens_on_Si": 0.4, "share_of_its_oxygens_on_Hf": 0.3}}, "Si_O_Si_bridges": 42, "oxygens_on_one_Si": 12, "O_O_bonds": 0}, "structure_from_the_learned_potentials": {"cell_angstrom": [10.5, 10.5, 30.0], "elements": "Si Si O O O O Si Si O Si Si Si O O Si O O O O O Si Si Si O Si Si O O Si Si O Si O O O O O Si Si O O O O O O O O O O O Si O Si O O O Si O O O Si O O O O O O O O Si Si O O O O O Hf Hf Hf O O O Hf O O O O O Hf O Hf O Hf O O O O Hf O O Hf O Hf Hf Hf O O Hf Hf O Hf O O O O O Hf O O O O O Hf Hf Hf O Hf O Hf O O O O O O Hf O O O O O Hf O Hf O O O O O O O W O W W W O O W Y O O O O O W O O O O O O Y", "tags": "11101110100010000010101010011111000100001110011001001010010111100110010111211111121212222121212112221222111211222212111221212112221111222222112111111111111111111111111111111", "positions_angstrom": [[1.533, 1.773, 11.131], [7.949, 1.144, 8.959], [1.746, 5.642, 9.309], [2.651, 1.291, 7.063], [4.144, 7.898, 13.592], [9.161, 10.139, 14.993], [3.113, 8.84, 12.73], [8.625, 1.405, 5.953], [9.515, 6.681, 11.609], [2.862, 2.906, 6.993], [1.826, 6.92, 8.346], [10.411, 3.842, 5.904], [3.057, 4.574, 11.136], [6.499, 3.457, 7.226], [7.624, 4.631, 7.271], [4.256, 3.054, 6.072], [7.015, 5.874, 6.447], [8.949, 10.359, 5.531], [7.054, 6.993, 12.33], [7.37, 8.236, 5.405], [9.184, 1.77, 11.34], [3.783, 0.12, 7.1], [2.34, 4.204, 9.711], [3.461, 9.398, 6.069], [8.28, 7.741, 11.514], [7.291, 8.768, 8.611], [8.755, 1.414, 7.596], [7.807, 7.272, 15.315], [2.384, 5.977, 20.367], [7.595, 3.842, 10.046], [0.618, 4.582, 12.227], [6.96, 5.321, 12.518], [2.096, 7.242, 5.2], [6.136, 8.044, 7.721], [7.091, 1.838, 5.467], [5.892, 5.34, 13.691], [9.135, 4.276, 6.816], [0.604, 6.722, 5.687], [6.324, 7.329, 6.258], [3.176, 3.6, 8.452], [2.392, 2.492, 12.333], [0.146, 1.508, 11.932], [7.041, 2.402, 9.482], [7.843, 4.937, 8.834], [9.776, 2.42, 5.321], [7.712, 8.074, 10.028], [1.786, 8.339, 9.236], [1.421, 3.504, 6.486], [3.222, 7.095, 7.523], [8.93, 3.308, 10.834], [3.409, 7.758, 6.045], [8.639, 8.682, 7.652], [9.859, 5.495, 12.739], [4.869, 7.239, 5.536], [3.567, 9.077, 11.168], [10.0, 7.893, 5.422], [8.78, 8.806, 6.004], [2.015, 0.42, 10.368], [7.026, 10.352, 8.859], [6.608, 4.566, 11.116], [2.198, 4.136, 12.473], [9.496, 6.142, 17.353], [2.643, 4.85, 13.862], [5.224, 0.85, 6.876], [3.758, 9.966, 8.561], [0.57, 3.806, 19.046], [1.325, 2.95, 10.012], [0.204, 5.249, 5.067], [0.657, 6.54, 7.304], [2.761, 9.555, 9.812], [5.748, 2.313, 6.354], [9.09, 0.817, 10.043], [1.765, 7.33, 19.702], [8.776, 0.74, 19.103], [7.936, 2.448, 24.928], [2.422, 2.373, 15.05], [7.215, 2.459, 19.59], [7.471, 9.59, 19.587], [10.089, 0.222, 17.494], [3.857, 9.19, 20.504], [2.716, 2.928, 17.802], [2.686, 5.952, 24.922], [10.33, 7.799, 20.68], [10.378, 2.451, 24.871], [7.279, 1.391, 14.724], [7.938, 5.946, 24.923], [2.679, 9.452, 24.925], [10.331, 7.703, 22.914], [9.082, 7.7, 24.501], [2.874, 4.541, 19.732], [6.495, 9.448, 23.4], [1.095, 9.616, 21.222], [9.083, 0.697, 24.503], [8.876, 2.45, 21.018], [7.609, 4.194, 23.111], [2.969, 10.271, 13.626], [9.862, 2.124, 16.933], [3.83, 0.699, 24.501], [5.082, 0.698, 22.916], [7.611, 0.695, 23.115], [2.156, 9.49, 19.333], [5.082, 7.697, 22.914], [3.83, 7.701, 24.498], [3.832, 4.2, 24.502], [10.101, 0.772, 20.776], [6.254, 9.464, 21.305], [0.124, 8.138, 15.83], [1.246, 5.953, 23.395], [5.786, 7.224, 14.532], [9.0, 9.362, 20.9], [6.496, 5.947, 23.4], [7.61, 7.699, 23.113], [5.082, 4.198, 22.918], [10.333, 0.699, 22.915], [0.86, 1.039, 19.071], [10.378, 5.952, 24.868], [4.852, 4.317, 20.8], [7.015, 1.996, 17.486], [8.142, 4.066, 15.994], [2.36, 7.703, 23.106], [2.361, 0.702, 23.109], [3.168, 0.805, 19.377], [6.495, 2.445, 23.401], [9.652, 3.997, 17.504], [1.243, 9.452, 23.396], [5.334, 3.23, 15.604], [4.71, 0.604, 20.811], [10.374, 9.452, 24.87], [1.246, 2.451, 23.398], [2.684, 2.452, 24.926], [5.246, 8.323, 16.304], [1.089, 5.671, 21.313], [6.666, 7.894, 19.282], [9.304, 6.157, 20.489], [5.12, 9.448, 24.868], [9.083, 4.196, 24.498], [5.126, 2.448, 24.874], [5.128, 5.952, 24.874], [7.931, 9.448, 24.933], [2.36, 4.201, 23.111], [1.687, 8.148, 12.842], [9.931, 4.235, 20.747], [10.332, 4.197, 22.912], [5.288, 7.599, 20.714], [6.124, 0.635, 19.418], [5.809, 3.816, 19.196], [6.217, 5.858, 21.294], [6.582, 9.333, 14.01], [0.998, 2.461, 21.165], [3.735, 6.212, 21.202], [3.631, 2.536, 20.799], [4.024, 7.3, 17.165], [1.306, 0.088, 16.331], [2.672, 0.646, 15.258], [6.976, 2.699, 15.894], [2.232, 2.555, 19.455], [4.883, 5.981, 15.929], [6.117, 2.438, 21.318], [9.083, 7.652, 16.491], [1.615, 6.881, 14.514], [2.541, 6.275, 16.527], [8.64, 9.104, 12.355], [8.519, 9.102, 17.484], [0.186, 9.093, 18.819], [8.528, 3.97, 19.038], [8.012, 10.3, 13.687], [10.263, 6.022, 14.192], [4.463, 6.737, 18.782], [4.114, 0.525, 16.148], [2.967, 8.729, 17.62], [8.417, 4.752, 12.96], [8.108, 1.228, 12.427], [3.445, 4.221, 15.869]]}, "structure_after_r2SCAN": {"cell_angstrom": [10.5, 10.5, 30.0], "elements": "Si Si O O O O Si Si O Si Si Si O O Si O O O O O Si Si Si O Si Si O O Si Si O Si O O O O O Si Si O O O O O O O O O O O Si O Si O O O Si O O O Si O O O O O O O O Si Si O O O O O Hf Hf Hf O O O Hf O O O O O Hf O Hf O Hf O O O O Hf O O Hf O Hf Hf Hf O O Hf Hf O Hf O O O O O Hf O O O O O Hf Hf Hf O Hf O Hf O O O O O O Hf O O O O O Hf O Hf O O O O O O O W O W W W O O W Y O O O O O W O O O O O O Y", "tags": "11101110100010000010101010011111000100001110011001001010010111100110010111211111121212222121212112221222111211222212111221212112221111222222112111111111111111111111111111111", "positions_angstrom": [[1.558, 1.758, 11.095], [7.972, 1.119, 8.958], [1.738, 5.639, 9.299], [2.651, 1.291, 7.063], [4.03, 7.762, 13.527], [8.897, 10.101, 15.013], [3.088, 8.755, 12.62], [8.625, 1.405, 5.953], [9.505, 6.67, 11.574], [2.862, 2.906, 6.993], [1.826, 6.92, 8.346], [10.411, 3.842, 5.904], [3.05, 4.588, 11.113], [6.499, 3.457, 7.226], [7.624, 4.631, 7.271], [4.256, 3.054, 6.072], [7.015, 5.874, 6.447], [8.949, 10.359, 5.531], [7.018, 6.901, 12.238], [7.37, 8.236, 5.405], [9.223, 1.725, 11.321], [3.783, 0.12, 7.1], [2.333, 4.204, 9.698], [3.461, 9.398, 6.069], [8.252, 7.701, 11.486], [7.291, 8.768, 8.611], [8.755, 1.414, 7.596], [7.774, 6.999, 15.004], [2.428, 5.539, 20.062], [7.629, 3.796, 10.011], [0.613, 4.607, 12.23], [6.964, 5.231, 12.448], [2.096, 7.242, 5.2], [6.136, 8.044, 7.721], [7.091, 1.838, 5.467], [5.871, 5.185, 13.582], [9.135, 4.276, 6.816], [0.604, 6.722, 5.687], [6.324, 7.329, 6.258], [3.176, 3.6, 8.452], [2.415, 2.496, 12.272], [0.186, 1.479, 11.904], [7.057, 2.37, 9.455], [7.843, 4.937, 8.834], [9.776, 2.42, 5.321], [7.692, 8.055, 10.009], [1.747, 8.349, 9.195], [1.421, 3.504, 6.486], [3.222, 7.095, 7.523], [8.965, 3.258, 10.793], [3.409, 7.758, 6.045], [8.639, 8.682, 7.652], [9.847, 5.511, 12.718], [4.869, 7.239, 5.536], [3.58, 8.969, 11.074], [10.0, 7.893, 5.422], [8.78, 8.806, 6.004], [2.042, 0.397, 10.358], [7.026, 10.352, 8.859], [6.612, 4.468, 11.068], [2.192, 4.129, 12.439], [9.687, 5.647, 16.9], [2.613, 4.817, 13.832], [5.224, 0.85, 6.876], [3.758, 9.966, 8.561], [0.606, 3.37, 18.751], [1.319, 2.946, 9.986], [0.204, 5.249, 5.067], [0.657, 6.54, 7.304], [2.752, 9.531, 9.778], [5.748, 2.313, 6.354], [9.123, 0.775, 10.022], [1.807, 6.908, 19.417], [8.829, 0.22, 18.722], [7.969, 1.988, 24.612], [2.422, 2.263, 14.886], [7.262, 1.983, 19.268], [7.5, 9.093, 19.24], [10.125, -0.313, 17.1], [3.89, 8.767, 20.244], [2.739, 2.501, 17.548], [2.719, 5.493, 24.606], [10.371, 7.318, 20.374], [10.411, 1.991, 24.555], [6.757, 1.204, 14.362], [7.971, 5.487, 24.607], [2.712, 8.992, 24.61], [10.365, 7.244, 22.598], [9.116, 7.24, 24.185], [2.93, 4.111, 19.419], [6.529, 8.988, 23.085], [1.114, 9.163, 20.93], [9.116, 0.237, 24.187], [8.918, 1.952, 20.672], [7.642, 3.735, 22.795], [3.056, 10.221, 13.42], [9.988, 1.652, 16.681], [3.863, 0.24, 24.185], [5.115, 0.238, 22.6], [7.644, 0.236, 22.799], [2.186, 9.108, 19.096], [5.116, 7.238, 22.598], [3.863, 7.241, 24.182], [3.865, 3.74, 24.186], [10.12, 0.273, 20.432], [6.306, 9.023, 20.99], [0.107, 8.153, 15.662], [1.279, 5.493, 23.079], [5.756, 7.086, 14.381], [9.036, 8.877, 20.557], [6.529, 5.487, 23.084], [7.643, 7.24, 22.797], [5.115, 3.739, 22.602], [10.366, 0.24, 22.599], [0.932, 0.588, 18.806], [10.412, 5.492, 24.552], [4.897, 3.873, 20.489], [7.097, 1.513, 17.169], [8.188, 3.579, 15.683], [2.393, 7.244, 22.791], [2.394, 0.243, 22.793], [3.256, 0.38, 19.07], [6.528, 1.986, 23.085], [9.72, 3.491, 17.211], [1.276, 8.993, 23.08], [5.303, 3.215, 15.799], [4.785, 0.164, 20.504], [10.407, 8.993, 24.554], [1.28, 1.992, 23.082], [2.718, 1.992, 24.611], [5.364, 8.074, 16.205], [1.126, 5.214, 20.992], [6.67, 7.406, 18.998], [9.339, 5.69, 20.174], [5.154, 8.988, 24.552], [9.116, 3.737, 24.182], [5.16, 1.988, 24.559], [5.162, 5.492, 24.558], [7.964, 8.989, 24.618], [2.394, 3.742, 22.795], [1.635, 8.122, 12.74], [9.966, 3.765, 20.44], [10.366, 3.738, 22.596], [5.309, 7.161, 20.442], [6.177, 0.163, 19.09], [5.856, 3.344, 18.886], [6.244, 5.401, 20.98], [6.462, 9.16, 13.832], [1.028, 2.043, 20.861], [3.758, 5.761, 20.936], [3.66, 2.098, 20.537], [4.064, 7.068, 16.995], [1.449, -0.159, 16.05], [2.784, 0.546, 15.075], [6.842, 2.406, 15.707], [2.274, 2.09, 19.195], [4.761, 5.831, 15.679], [6.161, 1.965, 20.995], [9.176, 7.169, 16.103], [1.694, 6.879, 14.448], [2.497, 6.088, 16.431], [8.599, 9.052, 12.333], [8.521, 8.401, 17.265], [0.251, 8.702, 18.497], [8.563, 3.511, 18.718], [7.843, 10.226, 13.62], [10.218, 6.1, 14.179], [4.438, 6.364, 18.57], [4.246, 0.433, 15.945], [3.001, 8.503, 17.322], [8.437, 4.727, 12.907], [8.172, 1.177, 12.416], [3.341, 4.063, 15.827]]}, "run_times": ["melt and quench of 2 cells with the learned potential PET-MAD, 64 runs (173 atoms): 2,105 to 6,368 s each on 4 vCPUs (AMD EPYC, Intel Xeon).", "r²SCAN relaxation, 128 runs (173 atoms): 142 to 796 s each on 16 vCPUs (AMD EPYC, Intel Xeon).", "HSE06 single point, 4 runs (173 atoms): 520 to 941 s each on 16 vCPUs (AMD EPYC, Intel Xeon)."]}